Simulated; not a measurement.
{"material": "amorphous Hf₆₈Ti₃₂ oxide", "family": "amorphous high-κ oxides", "design": {"base": "Hf", "second": "Ti", "second_percent": 32, "third": null, "third_percent": 0, "fourth": null, "fourth_percent": 0, "nitrogen": 0}, "nominal_atomic_percent": {"Hf": 22.67, "O": 66.67, "Ti": 10.67}, "method": "One cell of this glass, which learned potentials quenched from the melt and DFT then relaxed. One cell's values scatter about the glass's. Springs kept the hot anions from pairing. So fast a quench leaves more disorder than a real glass has, and the composition may really crystallise or unmix. VASP then calculated the cells in r²SCAN+rVV10 at one k-point, without spin. A cell counts as relaxed if no force is over 0.15 eV/Å. A learned potential proposes how the ions follow a strain or a field, and directions in which it slides are pinned. That can leave one cell's modulus a fifth too high. The moduli are Voigt's averages, an upper bound. Neighbours are counted within 1.32 times the cation's usual distance to its three nearest anions, and their means are over the cations. The mean bond length averages each kind of bond's median. The formation energy is from the elements' crystals and molecules, whose runs had their own cutoff and k-meshes, with no correction. The electrons' responses are plain r²SCAN's. The spectrum is of independent electrons on a finer mesh, with the empty bands raised by HSE06's shift. Tauc's line is fitted where α is 30,000 to 200,000 per cm, and no gap is given where it ends well below the cells' lowest transitions. The index is at 633 nm, from ε∞ in a finite field, with that spectrum's dispersion.", "check_against_measurements": {"summary": "Against measurements on dense films and bulk glasses of oxides and oxynitrides, this method's mean error, and its root-mean-square error in a change, were: density 1% low and 5% (45 cases); Young's modulus 18% low and 21% (29 cases); index 1% high and 3% (34 cases); dielectric constant κ 3% low and 37% (76 cases); Tauc gap 13% low and 23% (31 cases, and 1 with no value). Over amorphous materials of all sorts, they were 1% high and 2% for 50 bond lengths, and 1% high and 13% for 53 coordination numbers. No formation energy or thermal conductivity was compared.", "properties": {"density": {"bar": "met", "least_change_taken_as_resolved": "12%"}, "Young's modulus": {"bar": "missed, with an error in a change of 21% (23% among films), against a bar of 11% and 64% for predicting no change", "least_change_taken_as_resolved": "26%"}, "refractive index": {"bar": "missed, with an error in a change of 4.1% among films, against a bar of 3.5% and 19% for predicting no change", "least_change_taken_as_resolved": "7%"}, "dielectric constant κ": {"bar": "missed, with an error in a change of 37% (45% among films), against a bar of 15% and 90% for predicting no change", "least_change_taken_as_resolved": "57%"}, "Tauc gap": {"bar": "missed, with an error in a change of 23%, against a bar of 9% and 39% for predicting no change", "least_change_taken_as_resolved": "26%"}, "mean bond length": {"bar": "missed, with an error in a change of 2.7% among films, against a bar of 2% and 22% for predicting no change", "least_change_taken_as_resolved": "4%"}, "mean coordination number": {"bar": "missed, with an error in a change of 13% (15% among films), against a bar of 10% and 69% for predicting no change", "least_change_taken_as_resolved": "17%"}}}, "atoms_in_the_cell": {"Hf": 23, "O": 66, "Ti": 10}, "density_g_per_cm3": 7.862, "youngs_modulus_gpa": 147.648, "mean_coordination": 6.182, "mean_bond_length_angstrom": 2.062, "formation_energy_ev_per_atom": -3.598, "static_dielectric_constant": 22.174, "refractive_index": 2.175, "tauc_gap_ev": 4.239, "bulk_modulus_gpa": 144.31, "shear_modulus_gpa": 55.529, "electronic_dielectric_constant": 4.551, "hse06_gap_between_levels_at_gamma_ev": 4.388, "failures": [], "structure_from_the_learned_potential": {"cubic_cell_side_angstrom": 10.626, "positions_angstrom": {"Hf": [[3.774, 2.423, 5.663], [6.851, 10.447, 2.309], [8.222, 0.827, 8.198], [8.454, 7.815, 1.836], [3.833, 7.71, 2.81], [2.872, 9.216, 5.585], [0.059, 3.469, 8.803], [7.41, 3.685, 7.053], [3.786, 7.391, 8.913], [4.159, 2.375, 1.978], [3.043, 2.157, 8.762], [1.987, 5.041, 6.168], [9.128, 4.364, 0.846], [0.723, 9.39, 8.614], [6.143, 8.459, 4.833], [9.501, 6.507, 8.485], [0.762, 1.101, 6.036], [5.872, 5.36, 0.949], [2.206, 4.667, 0.821], [9.88, 0.679, 0.581], [0.538, 3.025, 3.48], [1.263, 7.545, 0.664], [3.126, 10.247, 0.181]], "O": [[3.235, 3.577, 7.342], [7.642, 1.699, 3.37], [4.138, 7.805, 4.787], [1.869, 8.978, 3.662], [2.626, 0.618, 5.236], [5.05, 9.853, 5.872], [9.291, 0.006, 6.614], [3.472, 6.142, 7.349], [7.392, 10.045, 4.278], [9.233, 4.791, 9.45], [10.297, 8.031, 7.387], [4.678, 9.528, 9.736], [3.299, 8.976, 7.53], [5.871, 1.303, 1.457], [9.59, 3.772, 2.637], [9.138, 2.679, 7.777], [4.783, 2.12, 3.899], [3.058, 8.557, 1.23], [7.95, 7.502, 9.192], [5.359, 9.24, 3.002], [3.684, 4.663, 5.134], [7.099, 3.68, 0.283], [6.094, 4.005, 2.658], [7.0, 8.873, 0.846], [1.092, 9.803, 6.624], [1.073, 2.034, 7.726], [7.605, 7.439, 3.523], [5.395, 6.828, 10.189], [0.788, 9.812, 0.823], [4.218, 1.148, 7.383], [10.462, 7.734, 9.876], [6.773, 10.086, 8.349], [4.225, 4.164, 0.816], [5.685, 3.472, 5.856], [7.901, 0.971, 10.44], [7.85, 4.323, 4.895], [10.098, 9.967, 4.397], [8.946, 10.01, 1.922], [2.062, 0.421, 9.31], [6.71, 2.285, 8.525], [8.499, 5.592, 6.909], [9.797, 7.114, 4.828], [1.874, 3.444, 9.895], [2.16, 6.441, 2.451], [10.065, 2.634, 0.061], [0.31, 1.105, 2.454], [10.497, 7.851, 2.333], [3.127, 0.767, 1.766], [2.248, 3.313, 2.374], [0.767, 5.013, 4.361], [1.738, 2.912, 5.299], [5.531, 7.996, 7.948], [6.033, 4.911, 7.836], [0.307, 5.451, 0.831], [7.449, 1.685, 6.102], [7.885, 8.198, 6.07], [1.771, 7.074, 5.468], [2.178, 8.52, 9.634], [9.899, 0.021, 9.246], [7.935, 6.019, 1.131], [4.423, 1.836, 10.195], [10.012, 1.979, 4.852], [6.2, 6.388, 5.461], [2.66, 6.253, 10.334], [0.576, 5.109, 7.716], [5.202, 6.475, 2.363]], "Ti": [[9.557, 8.759, 5.86], [8.449, 0.853, 4.885], [6.555, 3.102, 4.04], [8.084, 6.154, 5.192], [4.971, 9.993, 7.702], [0.855, 6.777, 3.939], [6.411, 2.1, 10.337], [4.962, 5.329, 6.442], [6.477, 8.351, 9.568], [0.443, 9.856, 2.827]]}}, "structure_relaxed_by_dft": {"cubic_cell_side_angstrom": 10.601, "positions_angstrom": {"Hf": [[3.778, 2.432, 5.64], [6.847, 10.424, 2.317], [8.199, 0.836, 8.182], [8.454, 7.806, 1.807], [3.816, 7.724, 2.799], [2.891, 9.199, 5.563], [0.058, 3.469, 8.807], [7.379, 3.684, 7.067], [3.776, 7.386, 8.895], [4.043, 2.272, 1.946], [2.994, 2.135, 8.728], [1.976, 5.032, 6.166], [9.085, 4.357, 0.848], [0.698, 9.379, 8.581], [6.152, 8.407, 4.814], [9.497, 6.491, 8.468], [0.774, 1.099, 6.001], [5.865, 5.349, 0.934], [2.222, 4.672, 0.833], [9.856, 0.673, 0.581], [0.512, 3.032, 3.486], [1.256, 7.522, 0.645], [3.102, 10.225, 0.147]], "O": [[3.208, 3.57, 7.314], [7.603, 1.698, 3.387], [4.155, 7.77, 4.787], [1.916, 8.936, 3.636], [2.641, 0.626, 5.201], [5.058, 9.853, 5.825], [9.279, 10.597, 6.602], [3.452, 6.138, 7.324], [7.41, 10.001, 4.275], [9.193, 4.779, 9.428], [10.295, 7.999, 7.345], [4.651, 9.459, 9.696], [3.323, 8.966, 7.498], [5.831, 1.3, 1.488], [9.55, 3.818, 2.656], [9.088, 2.678, 7.801], [4.759, 2.222, 3.838], [3.05, 8.516, 1.185], [7.932, 7.484, 9.149], [5.358, 9.214, 2.995], [3.671, 4.662, 5.125], [7.082, 3.654, 0.275], [6.287, 4.152, 2.674], [6.999, 8.872, 0.839], [1.118, 9.785, 6.605], [1.054, 2.044, 7.698], [7.6, 7.426, 3.495], [5.387, 6.811, 10.144], [0.785, 9.793, 0.807], [4.183, 1.147, 7.362], [10.414, 7.736, 9.853], [6.76, 10.063, 8.354], [4.244, 4.099, 0.849], [5.67, 3.469, 5.854], [7.871, 0.993, 10.445], [7.871, 4.264, 4.957], [10.137, 9.964, 4.397], [8.942, 9.99, 1.927], [1.999, 0.411, 9.267], [6.635, 2.276, 8.533], [8.465, 5.587, 6.908], [9.784, 7.088, 4.801], [1.873, 3.44, 9.879], [2.165, 6.4, 2.428], [10.034, 2.63, 0.072], [0.295, 1.12, 2.449], [10.494, 7.843, 2.329], [3.049, 0.633, 1.848], [2.194, 3.265, 2.339], [0.764, 5.002, 4.356], [1.733, 2.906, 5.275], [5.534, 7.976, 7.89], [5.997, 4.914, 7.84], [0.309, 5.437, 0.798], [7.421, 1.65, 6.149], [7.878, 8.162, 6.052], [1.773, 7.07, 5.454], [2.156, 8.499, 9.581], [9.844, 0.02, 9.226], [7.915, 6.025, 1.093], [4.283, 1.705, 10.249], [9.969, 1.98, 4.849], [6.216, 6.337, 5.427], [2.673, 6.235, 10.294], [0.57, 5.111, 7.71], [5.154, 6.464, 2.326]], "Ti": [[9.55, 8.729, 5.83], [8.412, 0.852, 4.902], [6.553, 3.145, 4.014], [8.09, 6.106, 5.176], [4.983, 9.963, 7.648], [0.872, 6.761, 3.92], [6.371, 2.079, 10.341], [4.946, 5.334, 6.425], [6.461, 8.332, 9.537], [0.488, 9.858, 2.815]]}}, "run_times": ["melt and quench on the learned potential PET-MAD-S 1.6 (with VASP's single points, to correct its pressure), 6 runs (99 to 102 atoms): 4,919 to 9,032 s each on 4 vCPUs (AMD EPYC, Intel Xeon).", "r²SCAN+rVV10 relaxation in VASP, 6 runs (99 to 102 atoms): 521 to 6,483 s each on 16 vCPUs (AMD EPYC, Intel Xeon).", "r²SCAN response to a field in VASP, 4 runs (99 to 102 atoms): 925 to 1,988 s each on 16 vCPUs (AMD EPYC, Intel Xeon).", "r²SCAN+rVV10 force constants in VASP, 4 runs (99 to 102 atoms): 646 to 1,342 s each on 16 vCPUs (AMD EPYC, Intel Xeon).", "r²SCAN+rVV10 elastic constants in VASP, 6 runs (99 to 102 atoms): 1,114 to 1,790 s each on 16 vCPUs (AMD EPYC, Intel Xeon).", "HSE06 levels in VASP, 4 runs (99 to 102 atoms): 231 to 482 s each on 16 vCPUs (AMD EPYC, Intel Xeon).", "r²SCAN optical spectrum in VASP, 4 runs (99 to 102 atoms): 630 to 937 s each on 16 vCPUs (AMD EPYC, Intel Xeon)."]}